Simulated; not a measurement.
{"property": "hyperfine couplings of a paramagnetic defect, as ESR and ENDOR would see them", "host": "4H-SiC", "formula": "SiC", "defect": "an interstitial B", "symbol": "B_i", "charge": 0, "spin_S": "1/2", "method": "Every coupling is calculated by DFT, and not measured, in the plane-wave PAW program VASP 6.6.1 (a patched build), with the tensors as in Szász, Hornos, Marsman and Gali (Phys. Rev. B 88, 075202). Each is under its method's name: the screened hybrid HSE06; DD-PBE0, an unscreened hybrid with a share of 1/ε∞ = 0.151 of exact exchange (with ε∞ from r²SCAN in our DFT code); the meta-GGA r²SCAN; or the GGA PBEsol. With less exact exchange a trapped carrier tends to spread further. The cell has 160 sites, on r²SCAN's lattice from our DFT code, with the Γ point alone, a cutoff of 400 eV and the PAW files B, C and Si_GW. The starting structure and the spin came from an earlier search over sites, shapes and spins, in r²SCAN and HSE06 in our DFT code. HSE06 relaxed it at that spin, aiming at forces under 0.05 eV/Å. Each method was then made self-consistent at that one structure and spin, from HSE06's orbitals. To show the one k-point's error, which is probably smaller in the hybrids, PBEsol was also run on a 2×2×2 Monkhorst–Pack mesh. The contact term includes VASP's perturbative term for the core's polarisation at B and C, which VASP finds with a GGA's potential in every method. It leaves out the frozen core's polarisation at Si. The calculation is scalar-relativistic, with no spin–orbit coupling, and so has no g shift and no orbital term. It has no vibrations either. Nuclear spins, moments and abundances are from EasySpin's table, after Stone (IAEA INDC(NDS)-0658 and 0650).", "lab_check": "For nuclei other than transition-metal guests' own, the method passed its check against 73 measured couplings of 45 centres: HSE06's median error in a coupling's size was 7%, with 65 within 30%. DD-PBE0's was 7%, r²SCAN's 10% and PBEsol's 19%. HSE06's median error in 16 measured quadrupole couplings' sizes was 8%, and 58 of 71 centres had the point group of their source's model. Signs weren't checked, and many of the measured values were read from abstracts or from others' tables. Another 8 measured centres have no finished calculation.", "known_error": "In tests in HSE06 on a few centres, the largest coupling of the atom with the most spin changed by up to 7% in a cell twice as large (5 centres, in SiC, AlN, Si₃N₄ and HfO₂), by up to 3% with a higher cutoff and finer grids (9 centres), and by under 1% when relaxed further (10). In the first two of those tests, weaker couplings changed by up to 11% and 6%. All of those were at the Γ point. For five more centres in smaller cells of InGaZnO₄, In₂O₃ and ZnO, three of them at a mean-value point, the higher cutoff and finer grids changed none by over 4%. In narrower gaps the spin reaches further, and the errors are larger: for Se⁺ in Si, in PBEsol, 512 sites on a mesh changed the nearest Si's coupling by about 20%, and a weaker one by over a factor of two. Each PAW file was tested on a few small radicals or free ions, against all-electron X2C in PySCF in the same functional, with the coupling's operator by our own code. Each isotope below has VASP's error in a for the worst test with s-like spin, and for the worst with pure p or d spin, whose a comes from polarisation alone, where there was such a test. Those errors are percentages of the all-electron HSE06 value, and a positive one lies on the side away from zero. With p or d spin, much of r²SCAN's and PBEsol's difference from HSE06 in a is this error in the core's treatment, so b and the atoms' spins compare the functionals more fairly. The field gradients weren't tested in that way. Quadrupole couplings of B, Zn, Ga, Ge and In may be somewhat off. Searching 47 defects again, with three times the random moves, found a state that was over 0.1 eV lower at 5 of their 154 stable charges (3%), all in oxides.", "definitions": "Couplings are for H = S·A·I, with the state's whole spin S, and include the sign of the isotope's magnetic moment. The isotropic part a is the contact term. The axial part b is half of the dipolar principal value of largest size, so an axial tensor has a + 2b along its axis and a − b across it. At g = 2, 28.0 MHz splits a line by 1 mT. Vzz is the electric field gradient's principal value of largest size, and η is |Vxx − Vyy|/|Vzz|. In the methods other than HSE06, b and Vzz are from the principal values whose axes lie nearest to HSE06's. An atom's spin is the net spin, in electrons, of all the space that is nearer to it than to any other atom, so a vacancy's is shared among its neighbours. The parts by angular momentum are those within its PAW sphere, which misses much of a diffuse orbital and can take in some of a neighbour's. Places are in Å from the defect's middle. They and the axes are in the Cartesian frame of the primitive cell below. A small v is a vacancy.", "notes": ["In the search this charge was never the lowest, at any Fermi level in the gap, so it would be seen only out of equilibrium, as after light or irradiation."], "structure_in_HSE06": {"in_words": "One B lies 0.59 Å from a 4-fold site of C, with 1 C at 1.39 Å and 2 Si at 1.87 to 1.90 Å. Of the host's other atoms, these have drawn apart: Si–C from 1.89 to 2.57 Å and Si–C from 1.89 to 2.88 Å.", "atoms_as_element_x_y_z_spin": ["B 0.00 0.00 0.00 0.07", "C 0.85 -0.48 0.99 0.46", "Si 0.35 -0.20 -1.82 0.06", "Si -1.38 0.79 1.03 0.07", "Si 0.48 -2.20 1.15 0.01", "Si 2.16 0.69 1.15 0.01"]}, "spin_on_all_atoms_by_element": {"HSE06": {"B": 0.07, "C": 0.64, "Si": 0.29}, "DD-PBE0": {"B": 0.07, "C": 0.62, "Si": 0.3}, "r²SCAN": {"B": 0.06, "C": 0.64, "Si": 0.29}, "PBEsol": {"B": 0.08, "C": 0.58, "Si": 0.34}, "PBEsol on the mesh": {"B": 0.08, "C": 0.6, "Si": 0.32}}, "isotopes": {"¹¹B": {"I": "3/2", "γ/2π_MHz/T": 13.663, "Q_barn": 0.04059, "natural_abundance_percent": 80.1, "tests_on_radicals": {"with s-like spin": {"all_electron_a_in_HSE06_MHz": 375, "VASP's_error_percent": {"HSE06": 1, "r²SCAN": 2, "PBEsol": 4}}, "with pure p spin": {"all_electron_a_in_HSE06_MHz": -22.0, "VASP's_error_percent": {"HSE06": 99, "r²SCAN": -81, "PBEsol": 5}}, "VASP's_error_in_b_in_HSE06_percent": 2}}, "²⁹Si": {"I": "1/2", "γ/2π_MHz/T": -8.465, "natural_abundance_percent": 4.6832, "tests_on_radicals": {"with s-like spin": {"all_electron_a_in_HSE06_MHz": -416, "VASP's_error_percent": {"HSE06": 1, "r²SCAN": -5, "PBEsol": 2}}, "with pure p spin": {"all_electron_a_in_HSE06_MHz": -145, "VASP's_error_percent": {"HSE06": 3, "r²SCAN": -15, "PBEsol": 8}}, "VASP's_error_in_b_in_HSE06_percent": -1}}, "¹³C": {"I": "1/2", "γ/2π_MHz/T": 10.708, "natural_abundance_percent": 1.07, "tests_on_radicals": {"with s-like spin": {"all_electron_a_in_HSE06_MHz": 288, "VASP's_error_percent": {"HSE06": 1, "r²SCAN": 9, "PBEsol": 5}}, "with pure p spin": {"all_electron_a_in_HSE06_MHz": 83.2, "VASP's_error_percent": {"HSE06": 5, "r²SCAN": 40, "PBEsol": 19}}, "VASP's_error_in_b_in_HSE06_percent": 3}}}, "about_the_shells": "No symmetry was imposed on the runs. The approximate point group has those of the crystal's operations that keep the nearby atoms within 0.07 Å (0.2 Å in a flexible network, if its bonds match), and the main spins and their couplings within 15%, in HSE06 or on a mesh if one was run. Spins and tensors are averaged over it, since the supercell and its k-point often have less symmetry than the defect. Where they split like nuclei by more than that, the group found is too low. A shell is the nuclei of one element that lie about as far from the defect's middle and whose principal values match within about 5% of the largest, by symmetry or by chance. Its values are their mean, and its place, neighbours and axis are those of one of them. Only the defect's own atoms, those with the most spin and the most strongly coupled are given, and none that lies nearly as close to the defect's image in the next cell. The values are for one frozen structure, whose spin can be gathered on fewer atoms than ESR finds. A real centre that hops or tunnels between like distortions shows their average, and one on another of the host's sites may differ.", "approximate_point_group": "Cs", "shells": [{"nucleus": "¹¹B", "count": 1, "role": "the defect's own", "place_Å": "0.00 0.00 0.00", "from_the_nearest_atom_with_the_most_spin_Å": 1.39, "neighbours": "1 C at 1.39 Å and 2 Si at 1.87 to 1.90 Å", "spin_on_each_atom": {"HSE06": 0.07, "DD-PBE0": 0.073, "r²SCAN": 0.064, "PBEsol": 0.079, "PBEsol on the mesh": 0.084}, "spin_in_its_sphere_in_HSE06": {"s": -0.002, "p": 0.036}, "isotropic_a_MHz": {"HSE06": -20.8, "DD-PBE0": -18.7, "r²SCAN": -13.6, "PBEsol": -12.3, "PBEsol on the mesh": -11.2}, "core's_part_of_a_in_HSE06_MHz": -7.22, "axial_b_MHz": {"HSE06": 7.15, "DD-PBE0": 7.21, "r²SCAN": 6.82, "PBEsol": 7.15, "PBEsol on the mesh": 7.36}, "principal_values_in_HSE06_MHz": [-31.3, -24.6, -6.54], "axis_of_b_in_HSE06": "-0.53 0.31 0.79", "quadrupole_coupling_eQVzz/h_MHz": {"HSE06": 5.46, "DD-PBE0": 5.35, "r²SCAN": 5.46, "PBEsol": 5.02, "PBEsol on the mesh": 4.99}, "η_in_HSE06": 0.33}, {"nucleus": "²⁹Si", "count": 1, "place_Å": "-1.38 0.80 1.03", "from_the_nearest_atom_with_the_most_spin_Å": 2.57, "neighbours": "3 C at 1.86 to 1.89 Å and 1 B at 1.90 Å", "spin_on_each_atom": {"HSE06": 0.068, "DD-PBE0": 0.068, "r²SCAN": 0.065, "PBEsol": 0.065, "PBEsol on the mesh": 0.067}, "spin_in_its_sphere_in_HSE06": {"s": 0.017, "p": 0.036, "d": 0.005}, "isotropic_a_MHz": {"HSE06": -151, "DD-PBE0": -146, "r²SCAN": -151, "PBEsol": -132, "PBEsol on the mesh": -127}, "axial_b_MHz": {"HSE06": -12.7, "DD-PBE0": -12.5, "r²SCAN": -11.9, "PBEsol": -11.8, "PBEsol on the mesh": -12.6}, "principal_values_in_HSE06_MHz": [-176, -139, -138], "axis_of_b_in_HSE06": "0.80 -0.46 -0.38"}, {"nucleus": "²⁹Si", "count": 1, "place_Å": "0.35 -0.20 -1.82", "from_the_nearest_atom_with_the_most_spin_Å": 2.88, "neighbours": "3 C at 1.86 to 1.87 Å and 1 B at 1.87 Å", "spin_on_each_atom": {"HSE06": 0.063, "DD-PBE0": 0.062, "r²SCAN": 0.063, "PBEsol": 0.06, "PBEsol on the mesh": 0.06}, "spin_in_its_sphere_in_HSE06": {"s": 0.015, "p": 0.038, "d": 0.004}, "isotropic_a_MHz": {"HSE06": -130, "DD-PBE0": -128, "r²SCAN": -135, "PBEsol": -124, "PBEsol on the mesh": -122}, "axial_b_MHz": {"HSE06": -13.3, "DD-PBE0": -13.0, "r²SCAN": -12.8, "PBEsol": -12.0, "PBEsol on the mesh": -12.1}, "principal_values_in_HSE06_MHz": [-157, -117, -117], "axis_of_b_in_HSE06": "0.01 0.00 1.00"}, {"nucleus": "¹³C", "count": 1, "role": "the one with the most spin in HSE06", "place_Å": "0.85 -0.48 0.99", "neighbours": "1 B at 1.39 Å and 2 Si at 1.77 Å", "spin_on_each_atom": {"HSE06": 0.459, "DD-PBE0": 0.434, "r²SCAN": 0.456, "PBEsol": 0.368, "PBEsol on the mesh": 0.378}, "spin_in_its_sphere_in_HSE06": {"s": 0.017, "p": 0.246}, "isotropic_a_MHz": {"HSE06": 61.4, "DD-PBE0": 54.7, "r²SCAN": 92.1, "PBEsol": 43.8, "PBEsol on the mesh": 40.8}, "core's_part_of_a_in_HSE06_MHz": -51.2, "axial_b_MHz": {"HSE06": 44.4, "DD-PBE0": 42.3, "r²SCAN": 45.7, "PBEsol": 35.4, "PBEsol on the mesh": 36.5}, "principal_values_in_HSE06_MHz": [150, 17.4, 16.5], "axis_of_b_in_HSE06": "-0.56 0.32 0.77"}, {"nucleus": "¹³C", "count": 2, "place_Å": "0.40 -2.10 3.01", "from_the_nearest_atom_with_the_most_spin_Å": 2.63, "neighbours": "4 Si at 1.84 to 1.91 Å", "spin_on_each_atom": {"HSE06": 0.028, "DD-PBE0": 0.028, "r²SCAN": 0.029, "PBEsol": 0.028, "PBEsol on the mesh": 0.026}, "spin_in_its_sphere_in_HSE06": {"s": 0.003, "p": 0.013}, "isotropic_a_MHz": {"HSE06": 20.2, "DD-PBE0": 19.6, "r²SCAN": 22.2, "PBEsol": 18.0, "PBEsol on the mesh": 16.9}, "core's_part_of_a_in_HSE06_MHz": -2.17, "axial_b_MHz": {"HSE06": 2.81, "DD-PBE0": 2.77, "r²SCAN": 2.99, "PBEsol": 2.59, "PBEsol on the mesh": 2.45}, "principal_values_in_HSE06_MHz": [25.8, 17.4, 17.3], "axis_of_b_in_HSE06": "0.02 0.76 -0.64"}, {"nucleus": "¹³C", "count": 2, "place_Å": "3.57 -0.23 0.37", "from_the_nearest_atom_with_the_most_spin_Å": 2.81, "neighbours": "4 Si at 1.86 to 1.89 Å", "spin_on_each_atom": {"HSE06": 0.018, "DD-PBE0": 0.018, "r²SCAN": 0.018, "PBEsol": 0.017, "PBEsol on the mesh": 0.02}, "spin_in_its_sphere_in_HSE06": {"s": 0.003, "p": 0.007}, "isotropic_a_MHz": {"HSE06": 18.1, "DD-PBE0": 17.3, "r²SCAN": 18.4, "PBEsol": 15.1, "PBEsol on the mesh": 16.5}, "core's_part_of_a_in_HSE06_MHz": -1.05, "axial_b_MHz": {"HSE06": 1.7, "DD-PBE0": 1.63, "r²SCAN": 1.71, "PBEsol": 1.41, "PBEsol on the mesh": 1.86}, "principal_values_in_HSE06_MHz": [21.5, 16.5, 16.3], "axis_of_b_in_HSE06": "0.96 -0.10 -0.26"}, {"nucleus": "²⁹Si", "count": 2, "caution": "Some of these results are doubtful; see the notes after them.", "place_Å": "5.08 0.66 1.00", "from_the_nearest_atom_with_the_most_spin_Å": 4.38, "neighbours": "4 C at 1.86 to 1.90 Å", "spin_on_each_atom": {"HSE06": 0.008, "DD-PBE0": 0.009, "r²SCAN": 0.009, "PBEsol": 0.009, "PBEsol on the mesh": 0.007}, "spin_in_its_sphere_in_HSE06": {"s": 0.002, "p": 0.003}, "isotropic_a_MHz": {"HSE06": -12.6, "DD-PBE0": -12.9, "r²SCAN": -13.7, "PBEsol": -13.4, "PBEsol on the mesh": -8.15}, "axial_b_MHz": {"HSE06": -1.0, "DD-PBE0": -1.01, "r²SCAN": -1.09, "PBEsol": -0.98, "PBEsol on the mesh": -0.98}, "principal_values_in_HSE06_MHz": [-14.6, -11.7, -11.5], "axis_of_b_in_HSE06": "0.53 0.59 0.61", "notes_on_the_results": {"caution": ["Between the one k-point and the mesh, PBEsol differs by over a third in this shell's largest hyperfine coupling, so every method is rough there."]}}, {"nucleus": "¹³C", "count": 1, "place_Å": "-1.16 0.67 2.89", "from_the_nearest_atom_with_the_most_spin_Å": 2.99, "neighbours": "4 Si at 1.88 to 1.91 Å", "spin_on_each_atom": {"HSE06": 0.008, "DD-PBE0": 0.009, "r²SCAN": 0.009, "PBEsol": 0.009, "PBEsol on the mesh": 0.009}, "spin_in_its_sphere_in_HSE06": {"s": 0.002, "p": 0.002}, "isotropic_a_MHz": {"HSE06": 11.0, "DD-PBE0": 11.7, "r²SCAN": 12.0, "PBEsol": 13.2, "PBEsol on the mesh": 12.0}, "core's_part_of_a_in_HSE06_MHz": -0.01, "axial_b_MHz": {"HSE06": 0.97, "DD-PBE0": 0.91, "r²SCAN": 0.99, "PBEsol": 0.74, "PBEsol on the mesh": 0.82}, "principal_values_in_HSE06_MHz": [13.0, 10.1, 9.99], "axis_of_b_in_HSE06": "0.69 -0.40 -0.60"}], "agreement_between_methods": {"about": "Each is against HSE06. The overlap is 1 − Σ|s − s′|/Σ(|s| + |s′|) over all atoms, and is 1 where their spins are the same. The counts and the mean are over the shells above that have a principal value of 5 MHz or more in HSE06, and the mean is of the changes' sizes, in the principal value whose axis lies nearest to that of HSE06's largest.", "DD-PBE0": {"overlap_of_the_atoms'_spins": 0.97, "shells_with_the_same_sign_of_a": "8 of 8", "same_strongest_shell": true, "mean_change_in_the_largest_principal_value_percent": 4}, "r²SCAN": {"overlap_of_the_atoms'_spins": 0.98, "shells_with_the_same_sign_of_a": "8 of 8", "same_strongest_shell": false, "mean_change_in_the_largest_principal_value_percent": 10}, "PBEsol": {"overlap_of_the_atoms'_spins": 0.9, "shells_with_the_same_sign_of_a": "8 of 8", "same_strongest_shell": true, "mean_change_in_the_largest_principal_value_percent": 14}}, "host_crystal": {"space_group": "P6_3mc", "primitive_cell_Å": ["3.0779 0.0000 0.0000", "-1.5390 2.6655 0.0000", "0.0000 0.0000 10.0772"], "supercell_matrix": [[0, 4, 0], [2, -1, -1], [-5, -2, 0]], "nearest_image_Å": 12.3}, "run_times": ["a rough start in PBEsol or PBEsol+U, an HSE06 relaxation, and the couplings in HSE06 and then in the three other methods, and in PBEsol on a mesh, in VASP (161 atoms): 3,013 s on 16 vCPUs (AMD EPYC)."]}